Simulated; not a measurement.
{"property": "how strain changes a hop's barrier", "host": "bixbyite Sc2O3", "formula": "Sc2O3", "defect": "N on a site of O paired with a vacancy of O", "symbol": "N_O–v_O", "method": "Plane-wave PAW DFT, in a supercell of 160 sites with one k-point away from Γ, Gaussian smearing of 0.01 eV and no symmetry, at 0 K and without vibrations, dispersion or spin–orbit coupling. The starts are the lowest form and the highest saddle of the lowest path for long-range travel that a search with elastic bands had found in r²SCAN, without strain and with an older build. That path keeps the vacancy within 4.4 Å of the guest. r²SCAN relaxed the atoms to 0.005 eV/Å without strain, and to 0.01 at each strain of the series. The saddle, to twice those forces, came from a minimum-mode search that tested its curvature and order once but not its ends, and was mostly followed by relaxations across that mode and our own Newton steps along it. HSE06 and PBEsol each moved the atoms again, without strain. Each method has its own lattice and elastic constants, and its cutoff's middle is 570 eV in r²SCAN, 510 eV in HSE06 and 510 eV in PBEsol. Each relaxed cell was searched for lower electronic states. A strained one starts from the unstrained structure and magnetic order, so another form may come lower under strain. Dipoles come from the stress less the perfect supercell's, averaged over the defect's own symmetry. Charged formation energies have Kumagai and Oba's correction, with r²SCAN's static permittivity and its slope in the strain. Their dipoles take the band edge's own slope, in place of the program's estimated offset. A barrier is a plain difference of energies.", "known_error": "This kind missed its check against measurements. The main methods missed five measured migration volumes, all small, by 93% of their mean size on average. Only one was in a host with a gap, germanium, where r²SCAN has the right sign but over twice the size. No saddle's anisotropy was checked. A migration volume can depend on the supercell's size, mostly in oxides and Ge. In r²SCAN a larger supercell changed 13 of 77 migration volumes by over 10% and 0.5 Å³, with a median of 19% among those. Ten of them were among the 32 in oxides, and two among the five in Ge.", "definitions": "Strain and stress are positive in tension. The conventional cell's a lies along x and its b in the plane of x and y, and tensors are listed as xx, yy, zz, yz, xz and xy. The elastic dipole is minus the formation energy's slope in the strain, with the atoms' chemical potentials fixed. The relaxation volume is that energy's slope in the pressure, where 1 Å³ is 6.24 meV/GPa. It's the crystal's change of volume at a fixed number of sites. An atom's listed neighbours are only its nearest, and may leave out bonds that are over about a tenth longer. So these volumes and the series leave out the new site that a vacancy's atom may take elsewhere, which its formation volume and enthalpy would include. A charged defect's values depend on where its electrons go, and have the Fermi level tied to the valence band's top unless they name the conduction band. Where a strain splits either edge, dipoles and slopes take its mean. The barrier is the saddle's energy over the lowest form's, which needn't lie beside it, and leaves out the defect's formation. The migration dipole is the saddle's less the mean over the lowest form's orientations, and a positive migration volume means that pressure raises the barrier. Under biaxial strain the crystal is a film on the named plane with a free face, and under uniaxial stress a bar along the named direction with free sides, both by linear elasticity. Slopes are for the printed orientation under each equivalent plane or direction. The series takes at each sign the one that lowers the energy most, as if the defect could turn, and does so for the form and the saddle separately, so it gives the easiest copy of this hop, which needn't be enough for long-range travel. The barrier's slopes hold only while a strain splits the lowest form's orientations by less than kT.", "notes": ["Another saddle on the path lay within 0.15 eV of this one, and could become the highest under strain.", "Another form lay within 0.15 eV of the lowest, and could fall below it under strain.", "This charge needn't be the stable one at a given Fermi level."], "host_crystal": {"space_group": "Ia-3", "a_b_c_Å": {"r²SCAN": [9.834, 9.834, 9.834], "HSE06": [9.825, 9.825, 9.825], "PBEsol": [9.788, 9.788, 9.788]}, "volume_per_atom_Å3": {"r²SCAN": 11.89, "HSE06": 11.85, "PBEsol": 11.72}, "bulk_modulus_GPa": {"r²SCAN": 182, "HSE06": 182, "PBEsol": 179}, "elastic_constants_in_r²SCAN_GPa": {"C11": 288, "C12": 129, "C44": 93}, "band_gap_eV": {"r²SCAN": 4.44, "HSE06": 5.71, "PBEsol": 3.86}, "gap_under_pressure_meV_per_GPa": {"r²SCAN": 8.3, "HSE06": 8.1, "PBEsol": 6.1}}, "lowest_form": {"charge": 1, "net_spin_μB": 0, "structure_in_r²SCAN": {"point_group_within_0.1_Å": "1", "in_words": "One N has 3 Sc at 2.00 to 2.12 Å and 1 Sc at 2.29 Å, and lies 0.22 Å from a site of O, which in the perfect crystal has 4 neighbours at a mean 2.12 Å. A site of O, which in the perfect crystal has 4 neighbours at a mean 2.12 Å, is empty, with 4 Sc at 2.30 to 2.38 Å from its middle.", "nearest_atoms_Å": ["N 0.01 -0.98 0.87", "Sc -1.69 -0.19 0.17", "Sc 1.25 -2.48 0.05", "Sc 1.26 -0.40 2.47", "Sc -1.14 -2.51 2.14", "Sc 1.41 2.51 0.17", "Sc -1.25 2.51 -2.16", "Sc 1.45 0.17 -2.57"]}, "Bader_charges_and_volumes_in_r²SCAN": "N -1.79 e and 19.3 Å³; the perfect host's O -1.40 e and 14.1 Å³; the perfect host's Sc +2.10 e and 8.6 Å³", "elastic_dipole_eV": {"r²SCAN": [6.0, 3.4, 3.6, 3.1, 0.8, -1.4], "HSE06": [5.9, 3.4, 3.6, 3.1, 0.7, -1.2], "PBEsol": [5.6, 3.3, 3.5, 2.8, 0.8, -1.4]}, "relaxation_volume_Å3": {"r²SCAN": 3.8, "HSE06": 3.8, "PBEsol": 3.7}, "relaxation_volume_with_the_Fermi_level_at_the_conduction_band_Å3": {"r²SCAN": 5.1, "HSE06": 5.1, "PBEsol": 4.7}}, "saddle": {"charge": 1, "net_spin_μB": 0, "structure_in_r²SCAN": {"point_group_within_0.1_Å": "1", "in_words": "One N has 4 Sc at 2.04 to 2.13 Å, and lies on a site of O, which in the perfect crystal has 4 neighbours at a mean 2.12 Å. One O lies between the sites, with 2 Sc at 1.93 to 1.94 Å. A site of O, which in the perfect crystal has 4 neighbours at a mean 2.12 Å, is empty, with 4 Sc at 2.16 to 2.35 Å from its middle. A site of O, which in the perfect crystal has 4 neighbours at a mean 2.12 Å, is empty, with 4 Sc at 2.21 to 2.37 Å from its middle.", "nearest_atoms_Å": ["O 0.74 0.68 -0.31", "N -1.89 -1.83 0.69", "Sc 1.69 -0.99 -0.19", "Sc -0.80 1.85 -0.27", "Sc -0.72 -1.27 2.26", "Sc -3.40 -0.79 -0.22", "Sc -0.64 -3.20 -0.23", "Sc -3.06 -3.22 1.81", "Sc 1.93 1.74 1.75", "Sc 1.97 1.76 -3.11", "Sc -0.69 -0.52 -2.67"]}, "Bader_charges_and_volumes_in_r²SCAN": "N -1.75 e and 16.4 Å³; O -1.39 e and 17.4 Å³", "elastic_dipole_eV": {"r²SCAN": [12.2, 10.4, 4.1, -1.3, 1.5, -3.4], "HSE06": [12.3, 10.6, 4.5, -1.6, 1.4, -3.1], "PBEsol": [11.6, 10.0, 3.9, -1.2, 1.4, -3.1]}, "relaxation_volume_Å3": {"r²SCAN": 7.8, "HSE06": 8.0, "PBEsol": 7.6}, "relaxation_volume_with_the_Fermi_level_at_the_conduction_band_Å3": {"r²SCAN": 9.2, "HSE06": 9.3, "PBEsol": 8.6}}, "hop": {"largest_moves_between_its_ends": "O by (-0.4, -0.3, 2.4) Å", "barrier_eV": {"r²SCAN": 1.53, "HSE06": 1.51, "PBEsol": 1.43}, "migration_dipole_eV": {"r²SCAN": [7.9, 6.1, -0.2, -1.3, 1.5, -3.4], "HSE06": [8.0, 6.3, 0.1, -1.6, 1.4, -3.1], "PBEsol": [7.5, 5.8, -0.3, -1.2, 1.4, -3.1]}, "migration_volume_Å3": {"r²SCAN": 4.0, "HSE06": 4.2, "PBEsol": 3.9}, "slopes_of_the_barrier": {"meV_per_%_of_biaxial_strain": {"(0 0 1)": {"r²SCAN": -141, "HSE06": -141, "PBEsol": -135}, "(0 1 0)": {"r²SCAN": -22, "HSE06": -27, "PBEsol": -18}, "(1 0 0)": {"r²SCAN": 11, "HSE06": 6, "PBEsol": 13}}, "meV_per_%_of_strain_under_uniaxial_stress": {"[1 1 0], [0 1 -1]": {"r²SCAN": -12, "HSE06": -17, "PBEsol": -11}, "[1 -1 0]": {"r²SCAN": -96, "HSE06": -92, "PBEsol": -90}, "[1 0 -1]": {"r²SCAN": 10, "HSE06": 7, "PBEsol": 10}, "[1 0 1]": {"r²SCAN": -27, "HSE06": -27, "PBEsol": -24}, "[0 1 1]": {"r²SCAN": 21, "HSE06": 22, "PBEsol": 19}}}, "classical_rates_with_an_assumed_prefactor_of_1e13_per_s": {"at_400_°C": {"log10_of_hops_per_s": {"r²SCAN": 1.5, "HSE06": 1.7, "PBEsol": 2.3}, "factor_at_1_GPa_of_pressure": {"r²SCAN": 0.65, "HSE06": 0.63, "PBEsol": 0.66}, "range_of_the_methods_in_decades": 0.7}}}, "agreement_of_the_methods": "Each of the defect's volumes and slopes has 3 methods. Of the 13 that aren't close to zero, they agree on every sign, and their range is a median 9% of the largest size.", "series_in_r²SCAN": {"hydrostatic_pressure": {"volume_change_%": [-1.5, 0.0, 1.5], "pressure_GPa": [2.83, 0.0, -2.64], "lowest_form": {"mean_distance_from_N_to_its_3_nearest_Sc_Å": [2.067, 2.075, 2.083], "mean_distance_from_an_empty_site_of_O_to_its_neighbours_Å": [2.322, 2.341, 2.358]}, "saddle": {"mean_distance_from_N_to_its_4_nearest_Sc_Å": [2.063, 2.07, 2.078], "mean_distance_from_an_empty_site_of_O_to_its_neighbours_less_any_that_has_left_its_site_Å": [2.27, 2.286, 2.301]}, "barrier_eV": [1.598, 1.53, 1.46]}, "biaxial_strain_on_(0 0 1)_unless_another_is_named": {"strain_%": [-2.0, -1.0, 0.0, 1.0, 2.0], "stress_GPa": [-6.42, -3.11, 0.0, 2.92, 5.64], "volume_change_per_unit_strain": 1.1, "lowest_form": {"plane": ["(1 0 0)", "(1 0 0)", null, "(0 1 0)", "(0 1 0)"], "mean_distance_from_N_to_its_3_nearest_Sc_Å": [2.074, 2.074, 2.075, 2.085, 2.095], "mean_distance_from_an_empty_site_of_O_to_its_neighbours_Å": [2.314, 2.327, 2.341, 2.355, 2.371]}, "saddle": {"plane": ["(1 0 0)", "(1 0 0)", null, "(0 0 1)", "(0 0 1)"], "mean_distance_from_N_to_its_4_nearest_Sc_Å": [2.063, 2.066, 2.07, 2.077, 2.083], "mean_distance_from_an_empty_site_of_O_to_its_neighbours_less_any_that_has_left_its_site_Å": [2.261, 2.274, 2.286, 2.295, 2.306]}, "barrier_eV": [1.575, 1.551, 1.53, 1.404, 1.278]}, "uniaxial_stress_along_[1 1 0]_unless_another_is_named": {"strain_%": [-1.0, 0.0, 1.0], "stress_GPa": [-2.34, 0.0, 2.25], "volume_change_per_unit_strain": 0.42, "lowest_form": {"direction": ["[0 1 -1]", null, "[0 1 1]"], "mean_distance_from_N_to_its_3_nearest_Sc_Å": [2.077, 2.075, 2.078], "mean_distance_from_an_empty_site_of_O_to_its_neighbours_Å": [2.333, 2.341, 2.343]}, "saddle": {"direction": ["[0 1 1]", null, "[1 -1 0]"], "mean_distance_from_N_to_its_4_nearest_Sc_Å": [2.07, 2.07, 2.075], "mean_distance_from_an_empty_site_of_O_to_its_neighbours_less_any_that_has_left_its_site_Å": [2.284, 2.286, 2.286]}, "barrier_eV": [1.561, 1.53, 1.462]}}, "run_times": ["r²SCAN relaxation and search for lower states of the perfect supercell, in the DFT code (160 atoms): 311 s on 8 vCPUs (AMD EPYC).", "r²SCAN relaxation and search for lower states, in the DFT code (159 atoms): 727 s on 8 vCPUs (Intel Xeon).", "r²SCAN relaxations and searches for lower states under strain of the perfect supercell, in the DFT code, 7 runs (160 atoms): 413 to 1,122 s each on 8 vCPUs (AMD EPYC).", "r²SCAN relaxations and searches for lower states under strain, in the DFT code (159 atoms): 6,998 s on 8 vCPUs (Intel Xeon).", "r²SCAN saddle search and search for lower states, in the DFT code (159 atoms): 2,429 s on 8 vCPUs (Intel Xeon).", "r²SCAN saddle searches and searches for lower states under strain, in the DFT code (159 atoms): 4,114 s on 8 vCPUs (Intel Xeon).", "HSE06 relaxation and search for lower states of the perfect supercell, in the DFT code (160 atoms): 33 s on one H200.", "HSE06 relaxation and search for lower states, in the DFT code (159 atoms): 2,280 s on 16 vCPUs (Intel Xeon).", "HSE06 saddle search and search for lower states, in the DFT code (159 atoms): 2,639 s on 16 vCPUs (AMD EPYC 9755).", "PBEsol relaxation and search for lower states of the perfect supercell, in the DFT code (160 atoms): 114 s on 8 vCPUs (AMD EPYC).", "PBEsol relaxation and search for lower states, in the DFT code (159 atoms): 311 s on 8 vCPUs (Intel Xeon).", "PBEsol saddle search and search for lower states, in the DFT code (159 atoms): 360 s on 8 vCPUs (Intel Xeon)."]}